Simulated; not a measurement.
{"formula": "Rb6PtSn", "space_group": "Amm2", "property": "vacancy", "of": {"defect": "Rb vacancy", "charge": 0}, "method": {"name": "r²SCAN supercell, relaxed in a fixed cell", "program": "dft", "known_error": "In 25 pure metals the vacancy's energy was 0.3 eV from the measured one on average and up to 1.1 eV off; no alloy or metallic compound was checked, and of magnetic compounds only two oxides, whose O vacancies were 0.3 and 0.9 eV too high."}, "notes": ["An element's sites are numbered in the order in which the structure lists them.", "The values leave out spin–orbit coupling."], "caution": "The crystal's structure or ground state is in some doubt; see the notes after the results.", "structure": {"cell": {"a": 4.673, "b": 14.685, "c": 15.653}, "sites": [["Rb", "2a", 0, 0, 0], ["Rb", "2b", 0.5, 0, 0.2836], ["Rb", "4d", 0, 0.2065, 0.8252], ["Rb", "4e", 0.5, 0.1357, 0.5959], ["Pt", "2a", 0, 0, 0.7294], ["Sn", "2b", 0.5, 0, 0.8014]], "relaxed_in": "r²SCAN", "starting_structure": "a calculated one from the Alexandria database"}, "values": {"formation_energy_with_its_atom_put_in_its_element_eV": null, "element_as": null, "change_of_net_moment_muB": null}, "ground_state": {"method": "r²SCAN", "program": "dft", "energy_above_hull_meV_per_atom": 47, "magnetic_order": "ferromagnetic", "kind_of_order_is_decided_in_this_method": false}, "notes_on_the_results": {"notes": ["Its energy isn't settled. Of the 28 atoms over 7.5 Å away, it moves 6 by more than the 0.5 Å that is allowed. The largest such move is Rb's 1.02 Å, so the supercell may be too small for it, or the crystal unstable. The crystal itself has a lower form, into which the defect lets it relax. With the atom put back, the supercell of 48 atoms relaxes to 5 meV per atom under the crystal, or 0.24 eV in all. There Rb has moved furthest, by 0.94 Å, and to within 0.1 Å the space group is P1. In a metal, so small a gain may come from the sampling of k-points. In a supercell of 48 atoms that repeats every 14.7 Å, the calculation gave 0.10 eV for the vacancy on Rb2, against bcc Rb (space group Im-3m). The vacancy is set against the supercell relaxed without it, which lies 0.24 eV under the undistorted crystal. The cell's net moment changed by −2.94 μB. A lone vacancy's energy in this crystal may be very different, so nothing here counts as a value. A learned potential (PET-OMat) gave DFT its first guess.", "The remaining notes are on the crystal's structure and ground state.", "The magnetic order is undecided, since no order with opposed spins was tried. DFT often gives a metal weak moments that the real one lacks, so this one's may not be real."]}, "run_times": {"this_property": ["The learned potential PET-OMat, relaxations of a supercell with a vacancy (47 atoms, 4 defect positions): 96 s on 16 vCPUs (Intel Xeon).", "r²SCAN relaxation in a fixed cell, 12 runs (9 k-points, spin-polarised): from 7.0 min (47 atoms, 12 steps) to 36 min (48 atoms, 9 steps) on 16 vCPUs, summing to 3.1 h.", "r²SCAN single point, 5 runs (spin-polarised): from 1.8 min (8 atoms, 288 k-points) to 27 min (47 atoms, 9 k-points) on 16 vCPUs, summing to 61 min.", "r²SCAN single point (8 atoms, 54 k-points, spin-polarised): 81 s on 4 vCPUs (Intel Xeon).", "r²SCAN single point, 3 runs (48 k-points, spin-polarised): from 17 min (47 atoms) to 36 min (48 atoms) on 32 vCPUs (Intel Xeon), summing to 77 min.", "Together these used 108 vCPU-hours.", "Its runs, timed or not, include those on the perfect crystal, but not any shared ones behind its element's energy."]}}